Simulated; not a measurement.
{"formula": "Mn5Pt6Cu", "space_group": "Immm", "property": "electric field gradients and quadrupole couplings", "method": {"name": "r²SCAN", "program": "dft", "known_error": "These runs use the DFT code's usual PAW data, as the ground state did."}, "notes": ["The gradients are for atoms at rest. Vzz is the tensor's principal value of largest size. A coupling is the size of eQVzz/h, for the isotope's tabulated quadrupole moment Q (Stone, IAEA, INDC(NDS)-0833, 2021). A site's number counts its element's sites in the structure's order.", "Spin–orbit coupling is left out, which can move the gradients at and beside Pt. In our tests it moved some heavy elements' by next to nothing, and Bi's in Bi₂Se₃ by over half.", "The gradients are those of the magnetic state, whose order, uneven filling of the orbitals or slight distortion can give a site a gradient or an asymmetry that the structure's symmetry forbids. Where it makes a site's atoms differ, the largest is given. An NQR line leaves out the hyperfine field of that order, which would split it.", "The remaining notes are on the crystal's structure and ground state.", "r²SCAN can give a metal moments that are too large, or that the real one lacks, and can choose the wrong order.", "r²SCAN's large moments on Mn made several metals' volumes over 5% too large in our tests."], "caution": "Some of these results are doubtful; see the notes after them.", "structure": {"cell": {"a": 3.97, "b": 7.344, "c": 11.921}, "sites": [["Mn", "2a", 0, 0, 0], ["Mn", "4i", 0, 0, 0.3345], ["Mn", "4j", 0.5, 0, 0.1662], ["Pt", "4h", 0, 0.2494, 0.5], ["Pt", "8l", 0, 0.2504, 0.1666], ["Cu", "2d", 0.5, 0, 0.5]], "relaxed_in": "r²SCAN", "starting_structure": "a calculated one from the Alexandria database"}, "values": {"sites": {"Mn1": {"Vzz_1e21_V_per_m2": -1.93, "asymmetry": 0.5, "isotope": "55Mn", "quadrupole_coupling_size_MHz": 15.4, "highest_NQR_line_MHz": 4.42}, "Mn2": {"Vzz_1e21_V_per_m2": -1.85, "asymmetry": 0.24, "isotope": "55Mn", "quadrupole_coupling_size_MHz": 14.7, "highest_NQR_line_MHz": 4.38}, "Mn3": {"Vzz_1e21_V_per_m2": -2.06, "asymmetry": 0.0, "isotope": "55Mn", "quadrupole_coupling_size_MHz": 16.5, "highest_NQR_line_MHz": 4.94}, "Pt1": {"Vzz_1e21_V_per_m2": 11.0, "asymmetry": 0.05, "Vzz_axis": "along b"}, "Pt2": {"Vzz_1e21_V_per_m2": 12.3, "asymmetry": 0.05, "Vzz_axis": "at 41° to its shortest bond (to Mn)"}, "Cu": {"Vzz_1e21_V_per_m2": -1.24, "asymmetry": 0.17, "isotope": "63Cu", "quadrupole_coupling_size_MHz": 6.59, "highest_NQR_line_MHz": 3.31}}}, "ground_state": {"method": "r²SCAN", "program": "dft", "energy_above_hull_meV_per_atom": 0, "magnetic_order": "antiferromagnetic"}, "notes_on_the_results": {"notes": ["By Löwdin's projections in the DFT code, Pt1's d orbitals hold 9.14 electrons, and dxy + dx²−y² − (dxz + dyz)/2 − dz² is −0.08, with z along the axis of Vzz; Pt2's d orbitals hold 9.14 electrons, and dxy + dx²−y² − (dxz + dyz)/2 − dz² is −0.07, with z along the axis of Vzz. These counts move charge from anions to cations, so they compare only between sites with like neighbours, and to about 0.03 electron. A positive imbalance makes Vzz more positive, but uneven p orbitals, which aren't counted, often outweigh it.", "The gradient at Pt1 and Pt2 is what is left of large parts that cancel.", "At Mn1, Mn2, Mn3 and Cu, a coarser mesh of k-points may change the gradient by up to a quarter, or by 0.04 × 10²¹ V/m² where it is small.", "We haven't compared a gradient at Pt1 and Pt2 with measurement, so the known error doesn't cover it."]}, "run_times": {"this_property": ["r²SCAN single point with electric field gradients (24 atoms, 528 k-points, spin-polarised): 4.0 min on 16 vCPUs (Intel Xeon).", "r²SCAN single point with electric field gradients on a coarser k-mesh as a check (24 atoms, 270 k-points, spin-polarised): 64 s on 16 vCPUs (Intel Xeon).", "r²SCAN single point (24 atoms, 270 k-points, spin-polarised): 91 s on 16 vCPUs (Intel Xeon).", "Together these used 1.8 vCPU-hours."]}}